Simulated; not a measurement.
{"formula": "Tl3Mn2CrS6", "space_group": "C2/m", "property": "orbital make-up of the electronic states", "method": {"name": "r²SCAN, with Löwdin's projections of the states", "program": "our DFT code", "known_error": "In our tests on 61 crystals, our DFT code and VASP agreed within 0.05 eV on a centre and 1 point on a share nine times in ten, but another choice of orbitals often changes a share by 10 to 60% of itself, and typically moves a centre by 0.1 eV, or by 0.3 for an early metal's d and 0.7 for a metal's p."}, "notes": ["Our DFT code projects the states on free atoms' orbitals, made orthogonal by Löwdin's method, and our own script averages over energy, so counts and shares are approximate.", "A shell's centre is the mean energy of the middle 80% of its filled states, over all its element's atoms, and its marks are the means around their 10% and 90% points. Its count includes its share of the bonds, so a formally empty shell has one too.", "Energies are from the Fermi level, and states are counted down to −12 eV, or −17 for Tl 6s, Tl 6p, Cr 3d and S 3p. A shell may have gaps between its marks, so its centre is a mean and needn't be a level. Weight in a distant band can pull a mark far out, and the centre too.", "Densities of states are of both spins, and are converged to about 5%, except beside narrow peaks and in dips. Those at the Fermi level are averaged over about 0.1 eV, so beside a steep edge they take in its tail.", "The rest of the states lies in shells that aren't named, such as most elements' outer s, or in no orbital, as between the atoms. Most metals' empty p shells aren't projected on, so their neighbours' counts and shares take in part of that weight.", "These states are calculated without spin–orbit coupling, which would split Tl 6p.", "The remaining notes are on the crystal's structure and ground state.", "Without a U, r²SCAN can turn an insulating sulfide or selenide with moments into a metal, as r²SCAN did GaV₄S₈ in our tests, though most such metals had no gap in HSE06 either.", "r²SCAN can give a metal moments that are too large, or that the real one lacks, and can choose the wrong order."], "structure": {"cell": {"a": 6.271, "b": 10.926, "c": 7.624, "beta": 105.82}, "sites": [["Tl", "2a", 0, 0, 0], ["Tl", "4g", 0, 0.3327, 0], ["Mn", "4h", 0, 0.1663, 0.5], ["Cr", "2d", 0, 0.5, 0.5], ["S", "4i", 0.2315, 0, 0.6794], ["S", "8j", 0.2244, 0.3356, 0.6757]], "relaxed_in": "r²SCAN", "starting_structure": "a calculated one from the Alexandria database"}, "values": {"filled_shells": {"Tl 6s": {"electrons_per_atom": 1.8, "centre_eV": -5.19, "lower_mark_eV": -7.4, "upper_mark_eV": -1.8}, "Tl 6p": {"electrons_per_atom": 1.1, "centre_eV": null, "lower_mark_eV": null, "upper_mark_eV": -1.1}, "Mn 3d": {"electrons_per_atom": 5.2, "centre_eV": -3.54, "lower_mark_eV": -4.8, "upper_mark_eV": -1.7}, "Cr 3d": {"electrons_per_atom": 4.7, "centre_eV": -2.59, "lower_mark_eV": -5.6, "upper_mark_eV": -1.2}, "S 3p": {"electrons_per_atom": 4.7, "centre_eV": -3.28, "lower_mark_eV": -5.6, "upper_mark_eV": -1.2}}, "states_at_the_fermi_level_per_eV_per_atom": 0.34, "mean_states_per_eV_per_atom_in_ranges_from_the_fermi_level": {"−1.5 to 0 eV": 0.34, "−0.3 to 0 eV": 0.32, "0 to 0.3 eV": 0.34, "0 to 1.5 eV": 0.32}, "shares_at_the_fermi_level_percent": {"S 3p": 52, "Mn 3d": 24, "Tl 6p": 10, "Cr 3d": 5, "Tl 6s": 4, "the rest": 5}, "states_at_the_fermi_level_per_eV_per_atom_of_its_element": {"Tl 6s": 0.056, "Tl 6p": 0.14, "Mn 3d": 0.49, "Cr 3d": 0.22, "S 3p": 0.36}}, "ground_state": {"method": "r²SCAN", "program": "our DFT code", "energy_above_hull_meV_per_atom": 22, "magnetic_order": "ferromagnetic"}, "notes_on_the_results": {"notes": ["Part of Tl 6p lies far down, among the s bands, which pull its lower mark down to −13.3 eV, and can pull its centre too, which comes out at −5.86 eV, so neither is given as a value.", "Within 1.5 eV of the Fermi level the density of states, per eV and atom and averaged over about 0.1 eV, is highest (0.90) at the upper end of that range. Within 1.5 eV of the Fermi level it is lowest (0.029) at +0.60 eV."]}, "run_times": {"this_property": ["Our DFT code, r²SCAN single point with density of states (12 atoms, 245 k-points, 1,521-point k-mesh for the density of states, spin-polarised): 87 s on 16 vCPUs (Intel Xeon)."]}}